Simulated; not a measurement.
{"formula": "Mg3RhGa3", "space_group": "C2/m", "property": "plasma frequency and Fermi velocity", "method": {"name": "r²SCAN", "program": "The DFT code and BoltzTraP2 26.3.1", "known_error": "In our tests on 28 metals, its plasma frequencies missed the measured ones by 13% in the median and were mostly too high, most of all in the magnets Fe and FeSn, at 1.7 and 2.6 times the measured."}, "notes": ["BoltzTraP2 interpolated the bands from 5254 irreducible k-points. The sums over the Fermi surface are at 300 K, without spin–orbit coupling. The plasma frequency is Drude's, unscreened. All electrons are taken to have one mean free path λ, which isn't calculated. Correlations that make electrons heavier are left out."], "structure": {"cell": {"a": 10.024, "b": 3.687, "c": 14.425, "beta": 106.69}, "sites": [["Mg", "4i", 0.0091, 0, 0.375], ["Mg", "4i", 0.1186, 0, 0.9216], ["Mg", "4i", 0.2513, 0, 0.2413], ["Rh", "4i", 0.2753, 0, 0.6224], ["Ga", "4i", 0.3566, 0, 0.4699], ["Ga", "4i", 0.3917, 0, 0.9238], ["Ga", "4i", 0.4765, 0, 0.7729]], "relaxed_in": "r²SCAN", "starting_structure": "a calculated one from the Alexandria database"}, "values": {"plasma_frequency_eV": 5.04, "rms_fermi_velocity_1e5_m_per_s": 7.24, "resistivity_times_mean_free_path_1e-16_ohm_m2": 15.3, "lowest_plasma_frequency_eV": 3.22, "highest_plasma_frequency_eV": 6.6, "resistivity_times_mean_free_path_along_best_axis_1e-16_ohm_m2": 9.79, "resistivity_times_mean_free_path_along_worst_axis_1e-16_ohm_m2": 30.3}, "ground_state": {"method": "r²SCAN", "program": "dft", "energy_above_hull_meV_per_atom": 55, "magnetic_order": "none"}, "notes_on_the_results": {"notes": ["The plasma frequency is 6.60 eV along b, 4.71 at 5° from the normal to the ab plane and 3.22 at 5° from a, with a root mean square of 5.04. On their own k-mesh, these sums have 0.34 states per eV and atom at the Fermi level.", "The resistivity times λ is 9.79 × 10⁻¹⁶ Ω m² along b, 16.5 at 3° from the normal to the ab plane and 30.3 at 3° from a, with a harmonic mean of 15.3."]}, "run_times": {"this_property": ["r²SCAN single point with band energies, 13 runs (14 atoms, 216 k-points): from 13 s (bands at 238 k-points) to 67 s (bands at 1,313 k-points) on 16 vCPUs, summing to 6.8 min.", "BoltzTraP2, band interpolation and Boltzmann transport, 4 runs (14 atoms): from 6 s (7 bands, 111 irreducible k-points) to 19 s (8 bands, 1,796 irreducible k-points) on 4 vCPUs (Intel Xeon), summing to 44 s.", "BoltzTraP2, band interpolation and Boltzmann transport (14 atoms, 8 bands, 5,254 irreducible k-points): 96 s on 32 vCPUs (AMD EPYC).", "Together these used 2.7 vCPU-hours."]}}